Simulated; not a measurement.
{"title": "GaCH₃* → Ga* + CH₃*, bridging neighbouring atoms of two dimers in one row (Si and Si) on Si₀.₅Ge₀.₅(001)-2×1, strained to the lattice of Si (−2.0%)", "sort": "decomposition of an adsorbed fragment", "process": "epitaxy on Si₀.₅Ge₀.₅ from the vapour, or its doping, pretreatment or contamination", "equation": "GaCH₃* → Ga* + CH₃*", "surface": "Si₀.₅Ge₀.₅(001)-2×1, strained to the lattice of Si (−2.0%): rows of dimers, eight to a cell. It is clean but for the reacting site. The site is neighbouring atoms of two dimers in one row (Si and Si), which the group bridges. In the equation, * marks a group on the surface.", "series": [{"series": "decomposition of an adsorbed fragment, as the reaction changes (crystal: Si₀.₅Ge₀.₅; face: (001)-2×1; cover of the other sites: none; strain: that of growth on Si; bridging neighbouring atoms of two dimers in one row (Si and Si))", "what_changes": "the reaction", "here": "GaCH₃* → Ga* + CH₃*"}, {"series": "decomposition of an adsorbed fragment, as the crystal changes (reaction: GaCH₃* → Ga* + CH₃*; face: (001)-2×1; cover of the other sites: none; strain: that of growth on Si; bridging neighbouring atoms of two dimers in one row (Si and Si))", "what_changes": "the crystal", "here": "Si₀.₅Ge₀.₅"}, {"series": "decomposition of an adsorbed fragment, as the site changes (reaction: GaCH₃* → Ga* + CH₃*; crystal: Si₀.₅Ge₀.₅; face: (001)-2×1; cover of the other sites: none; strain: that of growth on Si)", "what_changes": "the site", "here": "bridging neighbouring atoms of two dimers in one row (Si and Si)"}], "method": {"slab": "The slab has 7 atomic layers, and was built, before its strain, at the weighted mean of the r²SCAN+rVV10 lattice constants of Si and Ge. Its atoms are in one fixed random arrangement, apart from the site's, and other arrangements would give other values. Its lowest two layers are held, as is the underside's ending of H. The top's reconstruction and cover were chosen, and weren't tested against others. For this record DFT relaxed all but the 64 held atoms of the slab's 149 (GaGe₅₆Si₅₆CH₃₅), in a periodic cell of 15.37 by 15.37 Å at 90° (2.36 nm²) that is 25 Å high.", "dft": "Plane-wave PAW DFT in our DFT code, with a cutoff of 510 eV (around which the plane waves fade out), the single k-point (0.25, 0.25), Gaussian smearing of 0.02 eV and a dipole correction. Structures were converged on r²SCAN+rVV10's own forces, to 0.03 eV/Å unless a doubt says otherwise, by our optimiser, in which a learned potential only chooses the next point. Each energy is then a single point with a search for lower electronic states, magnetic ones included. The values in HSE06-D3(BJ), rev-vdW-DF2 and RPBE are such single points on r²SCAN+rVV10's structures, and not those methods' own minima or saddles. RPBE has no dispersion term, so can put a state that dispersion binds, as it does a large adsorbed molecule, far too high.", "search": "Paths were searched with the potential PET-MAD (PET-MAD-S 1.6, learned from r²SCAN without spin), with D3(BJ) added. From 4 choices of reacting atoms it relaxed 95 poses with the bonds half made, tried to climb from 5 of them to saddles, and drove the bonds from 10 other starts, and found 10 paths, repeats included. The choices were of these sorts: the group's CH₃ moves to a surface Ge atom that is bonded to its site; the group's CH₃ moves to a surface Ge atom that is three or more bonds from its site; the group's CH₃ moves to a surface Si atom that is three or more bonds from its site. 3 of the lowest paths were then tried in DFT. The record gives one that runs downhill from the gas if there is one, and otherwise the lowest, preferring those without side reactions. Each saddle has a negative curvature in DFT, and was followed down on both sides. A lower path, or another reaction altogether, may exist.", "zero_point_terms": "They are harmonic, from the vibrations of 11 atoms at and around the reacting bonds, with all the others held. Each is for r²SCAN+rVV10's own states, and needn't suit a method whose value is between others.", "warnings": "The optimiser's points go through the program's interface for dynamics, which can warn of a trajectory's energy whenever the search jumps to an unrelated structure. A real change of electronic state at a given structure shows against its single point, and is then listed as a doubt."}, "known_errors": ["This sort of step missed our check against measurements. Against a barrier that we estimated from the measured lifetime of SiH₃ on Si(001) and an assumed prefactor, with zero-point terms added and the lowest of our mechanisms, r²SCAN+rVV10 was 0.34 eV too low (36% of its size). On the same structures the error was 0.34 eV (37%) in HSE06-D3(BJ), 0.53 eV (56%) in rev-vdW-DF2, 0.40 eV (43%) in RPBE.", "In 94 random steps of this kind, a second search with two to four times the tries found a path more than 0.1 eV lower, or one with no barrier, in 6, where barriers averaged 1.0 eV. Six slower ones hadn't ended, and neither search can find a mechanism that wasn't among its routes.", "On our structures, mostly of non-metals, VASP's single points repeated 133 of r²SCAN+rVV10's barriers to 0.008 eV on average (1% of their mean size), and 159 reaction energies to 0.012 eV (1%). A finer k-mesh moved such values by under 0.01 eV on average (under 1%), and by 0.17 eV at most.", "Energies are electronic ones, extrapolated to no smearing, with no zero-point, thermal or entropy terms and no spin–orbit coupling. They hold for this slab and coverage, and the slab's size wasn't varied for this case."], "doubts": ["Some of these results are doubtful; see the notes after them."], "reacting_bonds": {"site_and_mechanism": "the group's CH₃ moves to a surface Ge atom that is bonded to its site", "bonds_to_form": ["C146–Ge12"], "bonds_to_break": ["Ga145–C146"]}, "outcome": "One saddle was found on the path.", "values": [{"quantity": "barrier", "definition": "The energy of the saddle less that of the surface before the step.", "eV": {"r²SCAN+rVV10": 1.07, "HSE06-D3(BJ)": 1.17, "rev-vdW-DF2": 1.0, "RPBE": 1.11}, "agreement": "The slab's 3 methods with dispersion span 0.17 eV, or 16% of r²SCAN+rVV10's value.", "zero_point_term_to_add_eV": {"r²SCAN+rVV10": -0.05}}, {"quantity": "reverse barrier", "definition": "The energy of the saddle less that of the path's end.", "eV": {"r²SCAN+rVV10": 1.61, "HSE06-D3(BJ)": 1.68, "rev-vdW-DF2": 1.52, "RPBE": 1.54}, "agreement": "The slab's 3 methods with dispersion span 0.16 eV, or 10% of r²SCAN+rVV10's value.", "zero_point_term_to_add_eV": {"r²SCAN+rVV10": -0.07}}, {"quantity": "reaction energy", "definition": "The energy of the path's end less that of the surface before the step. It's negative where the step releases energy. The product is the minimum in which this path ends, and may not be the lowest.", "eV": {"r²SCAN+rVV10": -0.54, "HSE06-D3(BJ)": -0.51, "rev-vdW-DF2": -0.52, "RPBE": -0.43}, "agreement": "The slab's 3 methods with dispersion agree on the sign, and span 0.03 eV, or 6% of r²SCAN+rVV10's value. RPBE, without dispersion, has the same sign as r²SCAN+rVV10.", "zero_point_term_to_add_eV": {"r²SCAN+rVV10": 0.02}}], "rate_constants": {"about": "log₁₀ of rates in s⁻¹ over one saddle at one site, by harmonic transition-state theory. Each takes its method's energies, and r²SCAN+rVV10's quantum vibrations of the atoms that the zero-point terms cover, with those under 50 cm⁻¹ raised to that. The spread is that of the methods with dispersion. It isn't the whole error, since tunnelling, other paths, anharmonic motion and the other atoms' entropy are left out. None is given where a barrier is too low for the theory, or from a molecule that the method binds by under 3kT. They haven't been checked against measurements, and aren't rates of growth or etching.", "tables": [{"of": "From the surface before the step over the saddle.", "rates": [{"celsius": 400, "log10_per_second": {"r²SCAN+rVV10": 4.9, "HSE06-D3(BJ)": 4.2, "rev-vdW-DF2": 5.5, "RPBE": 4.6}, "spread_in_decades": 1.3}, {"celsius": 600, "log10_per_second": {"r²SCAN+rVV10": 6.7, "HSE06-D3(BJ)": 6.2, "rev-vdW-DF2": 7.2, "RPBE": 6.5}, "spread_in_decades": 1.0}, {"celsius": 800, "log10_per_second": {"r²SCAN+rVV10": 7.9, "HSE06-D3(BJ)": 7.4, "rev-vdW-DF2": 8.2, "RPBE": 7.7}, "spread_in_decades": 0.8}, {"celsius": 1000, "log10_per_second": {"r²SCAN+rVV10": 8.7, "HSE06-D3(BJ)": 8.3, "rev-vdW-DF2": 9.0, "RPBE": 8.5}, "spread_in_decades": 0.7}]}, {"of": "Backwards from the path's end over the saddle.", "rates": [{"celsius": 400, "log10_per_second": {"r²SCAN+rVV10": 1.4, "HSE06-D3(BJ)": 0.9, "rev-vdW-DF2": 2.1, "RPBE": 2.0}, "spread_in_decades": 1.2}, {"celsius": 600, "log10_per_second": {"r²SCAN+rVV10": 4.1, "HSE06-D3(BJ)": 3.7, "rev-vdW-DF2": 4.7, "RPBE": 4.6}, "spread_in_decades": 1.0}, {"celsius": 800, "log10_per_second": {"r²SCAN+rVV10": 5.8, "HSE06-D3(BJ)": 5.5, "rev-vdW-DF2": 6.3, "RPBE": 6.2}, "spread_in_decades": 0.8}, {"celsius": 1000, "log10_per_second": {"r²SCAN+rVV10": 7.0, "HSE06-D3(BJ)": 6.7, "rev-vdW-DF2": 7.4, "RPBE": 7.3}, "spread_in_decades": 0.7}]}]}, "notes": ["A separate search over sites and conformers found no product of this equation alone that lies more than 0.05 eV below this path's.", "Some of this surface's bare mixed dimers have Si up, as a row's tilts were started alternating. ", "HSE06-D3(BJ)'s values are less sure, since the program warned of the surface before the step, the path's start, the saddle and the path's end (dispersion reference change)."], "states": {"about": "All of these are r²SCAN+rVV10's, unless a key names another method. An atom's number is its place in the cell, and a bonded neighbour is any atom within about 1.3 times the sum of the covalent radii, which at a saddle can be a mere contact. Energies count from the surface before the step, with any arriving gas far away. An imaginary wavenumber is from DFT's curvature along a direction that the optimiser's model gave, so its size is a lower limit. Stiff vibrations are the harmonic ones above 1300 cm⁻¹, of the atoms around the reacting bonds alone. Bader's charges are left out where their basins were doubtful, and on a slab with covalent bonds between like atoms, where their signs can mislead. Löwdin's are on another scale, and are too positive by the electrons that their orbitals miss, as their mean shows. A slab's gap and edges are those of the whole thin slab at its k-points, surface states and underside included, so they aren't the material's own. Those points omit Γ, so they can overstate even the slab's gap, and serve only to compare states. The dipole is the whole cell's, and is positive where its positive end is on top.", "in_order": [{"state": "the surface before the step", "is": "a minimum", "energy_eV": 0.0, "lengths_Å": {"C146–Ge12": 5.98, "Ga145–C146": 1.96}, "stiff_vibrations_per_cm": [1430, 1436, 3020, 3104, 3134], "bonded_neighbours_Å": {"Ge12": "Ge24 2.39, Ge28 2.40, Si11 2.41", "Ga145": "C146 1.96, Si15 2.41, Si11 2.52, Si27 2.93", "C146": "H149 1.09, H148 1.09, H147 1.09, Ga145 1.96"}, "loewdin_charges_e": {"Ge12": 0.2, "Ga145": 0.42, "C146": -0.74, "mean of all atoms": 0.03}, "gap_eV": {"r²SCAN+rVV10": 0.76, "HSE06-D3(BJ)": 1.13}, "band_edges_from_the_vacuum_eV": {"r²SCAN+rVV10": {"highest_filled": -5.04, "lowest_empty": -4.28}, "HSE06-D3(BJ)": {"highest_filled": -5.18, "lowest_empty": -4.04}}, "dipole_e_Å": 0.02}, {"state": "the path's start", "is": "a minimum", "energy_eV": 0.0, "lengths_Å": {"C146–Ge12": 5.98, "Ga145–C146": 1.96}, "stiff_vibrations_per_cm": [1430, 1436, 3020, 3104, 3134], "bonded_neighbours_Å": {"Ge12": "Ge24 2.39, Ge28 2.40, Si11 2.41", "Ga145": "C146 1.96, Si15 2.41, Si11 2.52, Si27 2.93", "C146": "H149 1.09, H148 1.09, H147 1.09, Ga145 1.96"}, "loewdin_charges_e": {"Ge12": 0.2, "Ga145": 0.42, "C146": -0.74, "mean of all atoms": 0.03}, "gap_eV": {"r²SCAN+rVV10": 0.76, "HSE06-D3(BJ)": 1.13}, "dipole_e_Å": 0.02}, {"state": "the saddle", "is": "a saddle", "energy_eV": 1.07, "lengths_Å": {"C146–Ge12": 2.51, "Ga145–C146": 2.17}, "angles_deg": {"Ga145–C146–Ge12": 75}, "imaginary_wavenumber_per_cm": 246, "stiff_vibrations_per_cm": [1403, 1415, 2927, 3037, 3126], "bonded_neighbours_Å": {"Ge12": "Ge28 2.44, Ge24 2.48, Si11 2.47, Ga145 2.87", "Ga145": "C146 2.17, Si11 2.43, Si15 2.55, Ge12 2.87", "C146": "H149 1.09, H147 1.09, H148 1.10, Ga145 2.17"}, "loewdin_charges_e": {"Ge12": 0.25, "Ga145": 0.26, "C146": -0.72, "mean of all atoms": 0.03}, "gap_eV": {"r²SCAN+rVV10": 0.77, "HSE06-D3(BJ)": 1.14}, "dipole_e_Å": 0.09}, {"state": "the path's end", "is": "a minimum", "energy_eV": -0.54, "lengths_Å": {"C146–Ge12": 1.96, "Ga145–C146": 4.26}, "stiff_vibrations_per_cm": [1445, 1452, 3029, 3121, 3130], "bonded_neighbours_Å": {"Ge12": "C146 1.96, Ge28 2.42, Ge24 2.43, Si11 2.46", "Ga145": "Si15 2.44, Si11 2.46, Si27 2.78", "C146": "H147 1.09, H149 1.09, H148 1.09, Ge12 1.96"}, "loewdin_charges_e": {"Ge12": 0.29, "Ga145": 0.17, "C146": -0.67, "mean of all atoms": 0.03}, "gap_eV": {"r²SCAN+rVV10": 0.75, "HSE06-D3(BJ)": 1.13}, "dipole_e_Å": 0.02}]}, "structures": {"about": "Positions in Å of the reacting groups and the atoms that hold them, with the vacuum along +z. The slab is periodic in its plane, so two bonded atoms may be printed a cell apart. The minima and saddles are r²SCAN+rVV10's.", "the path's start": "Si11 8.35 7.92 15.40; Ge12 10.69 7.73 14.87; Si15 8.50 11.42 15.27; Ge24 11.50 5.58 14.20; Si27 7.90 9.65 13.84; Ge28 11.48 9.79 13.95; Ga145 7.40 9.84 16.72; C146 5.82 9.53 17.82; H147 5.10 8.91 17.27; H148 6.11 8.99 18.72; H149 5.33 10.47 18.10", "the saddle": "Si11 8.15 7.77 15.26; Ge12 10.61 7.87 15.11; Si15 8.70 11.36 15.20; Ge24 11.44 5.70 14.24; Si27 7.82 9.60 13.88; Ge28 11.48 9.83 13.96; Ga145 8.94 9.43 16.85; C146 10.82 8.58 17.50; H147 10.40 7.96 18.30; H148 11.67 7.99 17.12; H149 11.29 9.48 17.91", "the path's end": "Si11 8.49 7.83 15.25; Ge12 10.95 7.76 15.33; Si15 8.59 11.52 15.10; Ge24 11.45 5.70 14.16; Si27 7.88 9.63 13.86; Ge28 11.49 9.75 14.04; Ga145 7.86 9.76 16.63; C146 11.61 7.82 17.18; H147 11.19 6.99 17.74; H148 12.70 7.74 17.16; H149 11.33 8.76 17.65"}, "notes_on_the_results": {"doubts": ["The search met a form of the surface 0.19 eV below the one that it began from, and energies count from the lower. A state that doesn't share that form may be too high by about as much."]}, "run_times": ["relaxations with the learned potential PET-MAD and D3(BJ) (149 atoms): 73 s on 8 vCPUs (AMD EPYC).", "r²SCAN+rVV10 relaxation in our DFT code, with the learned potential PET-MAD choosing the steps, 10 runs (149 to 152 atoms): 140 to 1,322 s each on 16 vCPUs (AMD EPYC, Intel Xeon).", "r²SCAN+rVV10 single point in our DFT code, with a search for lower electronic states, 11 runs (149 atoms): 302 to 1,227 s each on 16 vCPUs (AMD EPYC, AMD EPYC 9755, Intel Xeon).", "search for the step's paths with the learned potential PET-MAD and D3(BJ) (149 atoms): 3,242 s on 16 vCPUs (AMD EPYC).", "r²SCAN+rVV10 search for saddles and their ends in our DFT code, with the learned potential PET-MAD choosing the steps (149 atoms): 1,690 s on 16 vCPUs (AMD EPYC).", "rev-vdW-DF2 single point in our DFT code, with a search for lower electronic states (149 atoms): 124 s on 16 vCPUs (AMD EPYC).", "RPBE single point in our DFT code, with a search for lower electronic states (149 atoms): 112 s on 16 vCPUs (AMD EPYC).", "HSE06-D3(BJ) single point in our DFT code, with a search for lower electronic states (149 atoms): 31 s on one H100.", "rev-vdW-DF2 single points on 3 structures in our DFT code, with a search for lower electronic states (149 atoms): 591 s on 16 vCPUs (Intel Xeon).", "RPBE single points on 3 structures in our DFT code, with a search for lower electronic states (149 atoms): 281 s on 16 vCPUs (AMD EPYC).", "HSE06-D3(BJ) single points on 3 structures in our DFT code, with a search for lower electronic states (149 atoms): 98 s on one H100.", "r²SCAN+rVV10 force constants by finite differences in our DFT code, 4 runs (149 atoms): 1,221 to 4,037 s each on 16 vCPUs (AMD EPYC, Intel Xeon).", "search for the lowest product with the learned potential PET-MAD and D3(BJ) (149 atoms): 560 s on 16 vCPUs (AMD EPYC)."]}